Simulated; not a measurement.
{"formula": "LaY2Mg6", "space_group": "P6/mmm", "property": "orbital make-up of the electronic states", "method": {"name": "r²SCAN, with Löwdin's projections of the states", "program": "our DFT code", "known_error": "In our tests on 61 crystals, our DFT code and VASP agreed within 0.05 eV on a centre and 1 point on a share nine times in ten, but another choice of orbitals often changes a share by 10 to 60% of itself, and typically moves a centre by 0.1 eV, or by 0.3 for an early metal's d and 0.7 for a metal's p."}, "notes": ["Our DFT code projects the states on free atoms' orbitals, made orthogonal by Löwdin's method, and our own script averages over energy, so counts and shares are approximate.", "A shell's centre is the mean energy of the middle 80% of its filled states, over all its element's atoms, and its marks are the means around their 10% and 90% points. Its count includes its share of the bonds, so a formally empty shell has one too.", "Energies are from the Fermi level, and states are counted down to −12 eV, or −17 for La 5d and Y 4d. A shell may have gaps between its marks, so its centre is a mean and needn't be a level. Weight in a distant band can pull a mark far out, and the centre too.", "Densities of states are of both spins, and are converged to about 5%, except beside narrow peaks and in dips. Those at the Fermi level are averaged over about 0.1 eV, so beside a steep edge they take in its tail.", "The d shells of La and Y are wide enough to take in part of the neighbours' states, so their weight in the filled states and at the Fermi level can be too high.", "The f shell of La is empty in the free atom, so its count is mixed in from other states, and its weight in the filled states and at the Fermi level depends much on the projection."], "caution": "Some of these results are doubtful; see the notes after them.", "structure": {"cell": {"a": 9.124, "c": 3.381}, "sites": [["La", "1a", 0, 0, 0], ["Y", "2c", "1/3", "2/3", 0], ["Mg", "6k", 0.3383, 0, 0.5]], "relaxed_in": "r²SCAN", "starting_structure": "a calculated one from the Alexandria database"}, "values": {"filled_shells": {"La 5d": {"electrons_per_atom": 3.0, "centre_eV": -1.28, "lower_mark_eV": -3.1, "upper_mark_eV": -0.3}, "La 4f": {"electrons_per_atom": 0.1, "centre_eV": -0.72, "lower_mark_eV": -2.0, "upper_mark_eV": -0.1}, "Y 4d": {"electrons_per_atom": 2.6, "centre_eV": -1.19, "lower_mark_eV": -3.0, "upper_mark_eV": -0.2}}, "states_at_the_fermi_level_per_eV_per_atom": 0.78, "mean_states_per_eV_per_atom_in_ranges_from_the_fermi_level": {"−1.5 to 0 eV": 0.7, "−0.3 to 0 eV": 0.79, "0 to 0.3 eV": 0.84, "0 to 1.5 eV": 0.75}, "shares_at_the_fermi_level_percent": {"Y 4d": 40, "La 5d": 17, "La 4f": 2, "the rest": 42}, "states_at_the_fermi_level_per_eV_per_atom_of_its_element": {"La 5d": 1.17, "La 4f": 0.11, "Y 4d": 1.4}}, "ground_state": {"method": "r²SCAN", "program": "our DFT code", "energy_above_hull_meV_per_atom": 41, "magnetic_order": "none"}, "notes_on_the_results": {"notes": ["Within 1.5 eV of the Fermi level the density of states, per eV and atom and averaged over about 0.1 eV, is highest (1.38) at the upper end of that range. Within 1.5 eV of the Fermi level it is lowest (0.42) at −1.40 eV.", "The rest of the states lies in shells that aren't named, such as most elements' outer s, or in no orbital, as between the atoms. At the Fermi level it is so large that the named shells are a poor description. Most metals' empty p shells aren't projected on, so their neighbours' counts and shares take in part of that weight."]}, "run_times": {"this_property": ["Our DFT code, r²SCAN single point with density of states (9 atoms, 275 k-points, 1,539-point k-mesh for the density of states): 13 s on 16 vCPUs (AMD EPYC)."]}}